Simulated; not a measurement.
{"formula": "Ba2Pd4Bi3Sb", "space_group": "P-4m2", "property": "band gap", "method": {"name": "HSE06, without phonons or spin–orbit coupling, but for the values that name the coupling", "program": "dft", "known_error": "In our tests HSE06 closed several narrow gaps, of up to 0.3 eV, and an optical one of 0.75 eV. A zero can also be false where the real crystal has a lower symmetry."}, "values": {"band_gap_eV": 0.0, "band_gap_with_spin_orbit_eV": 0.0}, "structure": {"cell": {"a": 4.869, "c": 10.806}, "sites": [["Ba", "2g", 0, 0.5, 0.2448], ["Pd", "1a", 0, 0, 0], ["Pd", "1b", 0.5, 0.5, 0], ["Pd", "2g", 0, 0.5, 0.6191], ["Bi", "1c", 0.5, 0.5, 0.5], ["Bi", "2g", 0, 0.5, 0.876], ["Sb", "1d", 0, 0, 0.5]], "relaxed_in": "r²SCAN+rVV10", "starting_structure": "a calculated one from the Alexandria database"}, "ground_state": {"method": "r²SCAN+rVV10", "program": "dft", "energy_above_hull_meV_per_atom": 22, "band_gap_eV": 0.0, "band_gap_with_spin_orbit_eV": 0.0, "magnetic_order": "none"}, "notes_on_the_results": {"notes": ["When HSE06 is made self-consistent with spin–orbit coupling, there is still no gap."]}, "run_times": {"this_property": ["HSE06 single point with band energies (10 atoms, 64 k-points, bands at 3 k-points): 42 s on 16 vCPUs (AMD EPYC).", "r²SCAN+SOC single point with band energies (10 atoms, 100 k-points, with a search for the band edges over many further k-points): 19 s on 16 vCPUs (AMD EPYC).", "HSE06+SOC single point with band energies (10 atoms, 64 k-points, bands at 2 k-points): 3.2 min on 32 vCPUs (AMD EPYC).", "r²SCAN single point, 2 runs (10 atoms): 9 s (75 k-points) and 27 s (384 k-points) on 4 vCPUs (AMD EPYC).", "r²SCAN single point with band energies (10 atoms, 192 k-points, bands at 101 k-points): 17 s on 16 vCPUs (AMD EPYC).", "Together these used 2.1 vCPU-hours."]}}